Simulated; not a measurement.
{"formula": "SrAg2In2", "space_group": "I4/mmm", "property": "orbital make-up of the electronic states", "method": {"name": "r²SCAN, with Löwdin's projections of the states", "program": "our DFT code", "known_error": "In our tests on 61 crystals, our DFT code and VASP agreed within 0.05 eV on a centre and 1 point on a share nine times in ten, but another choice of orbitals often changes a share by 10 to 60% of itself, and typically moves a centre by 0.1 eV, or by 0.3 for an early metal's d and 0.7 for a metal's p."}, "notes": ["Our DFT code projects the states on free atoms' orbitals, made orthogonal by Löwdin's method, and our own script averages over energy, so counts and shares are approximate.", "A shell's centre is the mean energy of the middle 80% of its filled states, over all its element's atoms, and its marks are the means around their 10% and 90% points. Its count includes its share of the bonds, so a formally empty shell has one too.", "Energies are from the Fermi level, and states are counted down to −12 eV, or −17 for In 5s and In 5p. A shell may have gaps between its marks, so its centre is a mean and needn't be a level. Weight in a distant band can pull a mark far out, and the centre too.", "Densities of states are of both spins, and are converged to about 5%, except beside narrow peaks and in dips. Those at the Fermi level are averaged over about 0.1 eV, so beside a steep edge they take in its tail.", "The rest of the states lies in shells that aren't named, such as most elements' outer s, or in no orbital, as between the atoms. Most metals' empty p shells aren't projected on, so their neighbours' counts and shares take in part of that weight.", "The empty d shell of Sr is projected on for the shares, and not for the counts.", "The d shell of Sr is wide enough to take in part of the neighbours' states, so its weight at the Fermi level can be too high.", "These states are calculated without spin–orbit coupling, which would split In 5p."], "caution": "The crystal's structure or ground state is in some doubt; see the notes after the results.", "structure": {"cell": {"a": 4.584, "c": 12.1}, "sites": [["Sr", "2a", 0, 0, 0], ["Ag", "4e", 0, 0, 0.3875], ["In", "4d", 0, 0.5, 0.25]], "relaxed_in": "r²SCAN", "starting_structure": "a calculated one from the Open Quantum Materials Database"}, "values": {"filled_shells": {"Ag 4d": {"electrons_per_atom": 9.8, "centre_eV": -5.04, "lower_mark_eV": -5.8, "upper_mark_eV": -4.2}, "In 5s": {"electrons_per_atom": 1.3, "centre_eV": -5.38, "lower_mark_eV": -8.1, "upper_mark_eV": -1.5}, "In 5p": {"electrons_per_atom": 2.4, "centre_eV": -2.58, "lower_mark_eV": -6.5, "upper_mark_eV": -0.3}}, "states_at_the_fermi_level_per_eV_per_atom": 0.46, "mean_states_per_eV_per_atom_in_ranges_from_the_fermi_level": {"−1.5 to 0 eV": 0.45, "−0.3 to 0 eV": 0.5, "0 to 0.3 eV": 0.44, "0 to 1.5 eV": 0.39}, "shares_at_the_fermi_level_percent": {"In 5p": 49, "Sr 4d": 25, "In 5s": 6, "Ag 4d": 5, "the rest": 15}, "states_at_the_fermi_level_per_eV_per_atom_of_its_element": {"Sr 4d": 0.58, "Ag 4d": 0.058, "In 5s": 0.066, "In 5p": 0.56}}, "ground_state": {"method": "r²SCAN", "program": "our DFT code", "energy_above_hull_meV_per_atom": 51, "magnetic_order": "none"}, "notes_on_the_results": {"notes": ["Within 1.5 eV of the Fermi level the density of states, per eV and atom and averaged over about 0.1 eV, is highest (0.53) at −0.50 eV. Within 1.5 eV of the Fermi level it is lowest (0.32) at +1.35 eV.", "The remaining notes are on the crystal's structure and ground state.", "Another structure of this formula, one built by analogy with a form of SrAu₂In₂, in space group Pnma, lies 26 meV per atom below the crystal."]}, "run_times": {"this_property": ["Our DFT code, r²SCAN single point with density of states, 2 runs (5 atoms, 8×8×8 k-mesh, 15×15×15 k-mesh for the density of states): 43 to 59 s each on 4 vCPUs (Intel Xeon).", "Of these, the runs added for the analysis of the shells (methods run: r²SCAN) used 3.9 vCPU-minutes.", "Of these, the runs added for the analysis of the Fermi level (methods run: r²SCAN) used 2.9 vCPU-minutes.", "A calculation may also rest on runs that weren't added for it."]}}